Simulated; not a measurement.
{"subject": "a clean grain boundary", "material": "SnO2 (rutile)", "boundary": "Σ13 (320)[001] symmetric tilt boundary", "method": "Plane-wave PAW DFT in our DFT code, at 0 K, without vibrations or spin–orbit coupling. The cell is a periodic bicrystal of 138 atoms, with two equivalent boundaries about 15 Å apart. r²SCAN relaxed its atoms (to 0.01 eV/Å, from a shaken start in place of the program's test for saddles) and its third vector, with the other two held at r²SCAN's bulk lattice. The boundary's energy is the bicrystal's excess over the perfect crystal, on the same k-points in the plane. The work of separation is the energy to part one boundary into two faces in the same repeat, so it has no plastic work and no larger reconstruction. The faces are as the cut leaves them, and may keep part of the boundary. r²SCAN relaxed the faces on a coarser mesh, and their energy is on the bicrystal's. The values in HSE06 and PBEsol are single points on r²SCAN's structures, scaled evenly to each method's own bulk volume. The bicrystal's mesh has 8 k-points (5 in HSE06), a Gaussian smearing of 0.01 eV is extrapolated to none, and the smooth cutoff's middle is 540 eV in r²SCAN, 510 eV in HSE06 and 510 eV in PBEsol. The search for lower electronic states was on for these energies.", "search": "Potentials only proposed the structures. 4,443 trials, many with annealing, varied the grains' slide and the boundary's number of atoms, in one coincidence cell alone, at the crystal's own composition. Most ran on the learned potential NEP89, and the learned potential PET-MAD ranked the best. The first two searches, which were independent, ended on the same energy. r²SCAN relaxed 3 candidates, and this is the lowest that ended soundly, or the simplest within 0.003 J/m² plus 0.7% of it. The cut is the weakest that the potential found among 60 flat and wavy ones.", "lab_check": "Too few measurements could be compared to pass or fail our energies of oxides' boundaries. The mean error of r²SCAN was 0.83 J/m² for 2 loosely measured polycrystals, MgO and Al₂O₃ (45% of their size). Two or three ordered boundaries stood for each.", "our_tests": "These are of samples from all our crystals. Of 62 boundaries searched again, about three times as long and from other seeds, 4 fell by 3 to 5% in energy and no other by over 1%. In 30, grains 1.7 times as thick changed the energy by 1.3% on average (at most 6.5%), and the excess volume by 0.03 Å (10% of its mean). Relaxing 13 again, with no symmetry and the program's own tolerances and test for saddles, left 12 within 0.5%, while one grain of the other transformed. On six, VASP's r²SCAN was within 3% of our DFT code's in the work of separation, and in the energy within 4%, or 0.003 J/m² for a twin of 0.02.", "doubts": ["Its work of separation is an upper bound, as a larger repeat or a further search may find a weaker cut.", "Some of these results are doubtful; see the notes after them."], "geometry": {"relation": "The upper grain is the lower one turned by 180° about the boundary's normal.", "disorientation_deg": 22.6, "lower_grain's_directions": {"x": "[001]", "y": "[2-30]"}, "r²SCAN_lattice_constants_A": [4.76, 4.76, 3.201], "in_series": ["symmetric tilt about [001], at 67.4° (the tilt angle, which is 0° on (100))", "twins by 180° about the boundary's normal"]}, "boundary_energy_J_m2": {"r²SCAN": 1.752, "HSE06": 1.783, "PBEsol": 1.547}, "work_of_separation_J_m2": {"r²SCAN": 1.31, "HSE06": 1.03, "PBEsol": 1.12}, "agreement": "The methods agree on the sign of the boundary's energy, and span 13% of r²SCAN's value. The methods agree on the sign of the work of separation, and span 21% of r²SCAN's value.", "r²SCAN_plain_faces": {"about": "r²SCAN relaxed the perfect crystal's slab, 14 Å thick or more and in its smallest repeat, at the flat cut on this plane that the potential found weakest. Where the grains' planes differ, it's the mean of their two slabs. Those faces may be polar, and then lie far above the reconstructed ones that a real crystal would have. The work to those faces is the work of that cleaving less the boundary's energy.", "work_of_cleaving_the_perfect_crystal_J_m2": 3.78, "work_of_separation_to_those_faces_J_m2": 2.03}, "r²SCAN_form": {"about": "A bond joins unlike atoms within 2.58 Å, so any between like atoms go uncounted. An atom is disturbed if its nearest shells, of twelve or more atoms, lie, as a root mean square, over a tenth of the shortest bond from their places in either grain. A hole's radius is the distance from its middle to the nearest nucleus. Counts are for one boundary.", "excess_volume_A3_per_A2": 0.07, "repeat_in_coincidence_cells": 1, "repeat's_area_A2": 54.9, "the_boundary's_plane_is": "no mirror or glide plane", "disturbed_atoms_per_nm2": 80.1, "net_bonds_missing_per_nm2": 0.0, "bonds_cut_in_separation_per_nm2": 10.9, "shortest_distances_A": {"bicrystal": {"O–O": 2.56, "O–Sn": 1.98, "Sn–Sn": 3.2}, "bulk": {"O–O": 2.61, "O–Sn": 2.06, "Sn–Sn": 3.2}}, "roomiest_hole's_radius_A": {"bicrystal": 2.3, "bulk": 1.9}}, "r²SCAN_sites": {"about": "The 12 most disturbed of the boundary's unlike sites, and then the bulk's.", "columns": ["element", "height_over_the_boundary_A", "in_each_repeat", "bonds", "shortest_bond_A", "mean_bond_A", "voronoi_volume_A3", "bader_charge_e"], "rows": [["O", 0.18, 2, 3, 1.98, 2.15, 15.3, -1.28], ["O", 1.46, 2, 3, 2.02, 2.06, 12.5, -1.32], ["Sn", 0.35, 2, 6, 1.98, 2.08, 9.2, 2.57], ["O", 2.64, 2, 3, 2.02, 2.05, 12.2, -1.31], ["Sn", 2.77, 2, 6, 2.0, 2.04, 8.8, 2.62], ["O", 2.72, 2, 3, 2.05, 2.11, 15.6, -1.28], ["O", 1.54, 2, 3, 2.02, 2.03, 13.4, -1.29], ["Sn", 2.57, 2, 6, 2.03, 2.11, 9.8, 2.58], ["O", 2.64, 2, 3, 2.03, 2.04, 12.8, -1.3], ["Sn", 2.0, 2, 6, 2.03, 2.06, 9.2, 2.6], ["O", 0.77, 2, 3, 1.99, 2.05, 12.9, -1.3], ["O", 0.41, 2, 3, 2.08, 2.16, 15.6, -1.29], ["Sn", "bulk", null, 6, 2.06, 2.06, 9.0, 2.63], ["O", "bulk", null, 3, 2.06, 2.06, 13.6, -1.31]]}, "band_edges_eV": {"about": "The bicrystal's levels are of its sampled k-points alone, which can miss their extremes by tenths of an eV, and a level within about 0.05 eV of an edge can't be told from it. The grains' edges are the perfect crystal's, aligned by the potentials at the atoms in their middles, and where the grains differ, the edge nearer to midgap is taken, and their offset alone narrows the cell's gap. A level beyond its edge, or a gap wider than the crystal's, comes from that sampling or the thin grains, and means only that no level was found in the gap there.", "r²SCAN": {"gap": 1.59, "the_perfect_crystal's_gap": 1.78, "highest_filled_level_over_the_valence_edge": -0.05, "lowest_empty_level_over_the_conduction_edge": -0.24}, "HSE06": {"gap": 2.72, "the_perfect_crystal's_gap": 2.93, "highest_filled_level_over_the_valence_edge": -0.05, "lowest_empty_level_over_the_conduction_edge": -0.26}, "PBEsol": {"gap": 0.81, "the_perfect_crystal's_gap": 0.92, "highest_filled_level_over_the_valence_edge": -0.07, "lowest_empty_level_over_the_conduction_edge": -0.17}}, "r²SCAN_other_forms": [{"repeat_in_coincidence_cells": 1, "boundary_energy_J_m2": 1.763, "excess_volume_A3_per_A2": 0.04}, {"repeat_in_coincidence_cells": 1, "boundary_energy_J_m2": 1.787, "excess_volume_A3_per_A2": 0.08}], "r²SCAN_structure": {"about": "The relaxed bicrystal, in Cartesian Å. One boundary lies at z = 15.25, and the other at about 0.", "cell": [[3.201, 0.0, 0.0], [0.0, 17.161, 0.0], [0.735, 0.0, 30.496]], "atoms": ["O 2.42 5.68 0.18", "Sn 1.78 15.59 0.35", "O 1.25 10.72 0.41", "O 0.11 16.79 0.77", "Sn 0.04 1.67 0.91", "O 1.41 7.92 1.46", "O 0.17 3.58 1.54", "Sn 1.78 4.76 2.00", "O 1.67 1.34 2.22", "O 1.67 14.88 2.24", "Sn 1.46 11.18 2.57", "O 3.05 9.92 2.64", "O 0.14 5.89 2.64", "O 3.11 12.52 2.72", "Sn 3.07 7.90 2.77", "Sn 3.24 14.53 3.47", "O 1.68 4.13 3.94", "O 3.25 16.56 3.96", "O 1.52 7.84 4.03", "Sn 1.65 0.71 4.25", "O 3.25 1.94 4.63", "O 1.53 10.88 4.71", "O 1.62 14.19 4.71", "Sn 3.26 3.93 5.20", "O 3.20 5.96 5.65", "Sn 1.59 7.24 5.97", "Sn 3.15 10.62 6.01", "O 3.17 8.54 6.12", "O 1.61 0.30 6.33", "O 3.18 12.63 6.46", "O 1.65 3.65 6.47", "Sn 1.58 13.89 6.77", "O 3.19 15.17 7.03", "O 1.57 10.45 7.31", "Sn 3.20 0.00 7.62", "O 1.63 6.71 7.94", "O 3.22 1.99 8.22", "Sn 1.62 3.27 8.48", "O 1.55 13.51 8.77", "O 3.23 4.53 8.79", "O 1.59 16.87 8.92", "O 3.23 8.62 9.13", "Sn 3.25 6.54 9.24", "Sn 1.61 9.93 9.27", "O 3.20 11.20 9.60", "Sn 3.14 13.23 10.05", "O 1.58 2.97 10.53", "O 1.67 6.28 10.54", "O 3.15 15.23 10.61", "Sn 1.55 16.45 11.00", "O 1.68 9.32 11.22", "O 3.15 0.60 11.29", "O 1.52 13.03 11.31", "Sn 3.16 2.63 11.77", "Sn 3.33 9.27 12.48", "O 3.29 4.64 12.53", "O 3.06 11.27 12.60", "O 3.35 7.24 12.61", "Sn 1.74 5.98 12.67", "O 1.53 2.28 13.01", "O 1.53 15.82 13.03", "Sn 1.42 12.40 13.25", "O 3.03 13.58 13.71", "O 1.79 9.24 13.79", "Sn 3.16 15.49 14.34", "O 3.09 0.37 14.48", "O 1.95 6.44 14.83", "Sn 1.42 1.57 14.90", "O 0.78 11.48 15.07", "O 2.79 2.90 15.43", "Sn 2.15 10.15 15.59", "O 1.62 15.02 15.66", "O 0.48 8.95 16.02", "Sn 0.41 6.91 16.15", "O 1.77 0.66 16.71", "O 0.54 5.00 16.78", "Sn 2.15 3.82 17.25", "O 2.03 7.24 17.47", "O 2.04 10.87 17.48", "Sn 1.83 14.56 17.82", "O 3.42 15.82 17.89", "O 0.51 2.69 17.89", "O 3.48 13.22 17.96", "Sn 3.44 0.69 18.01", "Sn 3.61 11.21 18.72", "O 2.04 4.45 19.19", "O 3.62 9.18 19.20", "O 1.88 0.74 19.27", "Sn 2.02 7.87 19.50", "O 3.62 6.64 19.88", "O 1.90 14.86 19.95", "O 1.99 11.55 19.96", "Sn 3.63 4.65 20.45", "O 3.57 2.62 20.89", "Sn 1.95 1.34 21.22", "Sn 3.52 15.12 21.26", "O 3.54 0.04 21.37", "O 1.98 8.28 21.58", "O 3.54 13.11 21.71", "O 2.01 4.93 21.72", "Sn 1.95 11.85 22.02", "O 3.55 10.57 22.27", "O 1.94 15.29 22.56", "Sn 3.57 8.58 22.87", "O 2.00 1.87 23.18", "O 3.58 6.59 23.47", "Sn 1.99 5.31 23.73", "O 1.92 12.23 24.02", "O 3.59 4.05 24.03", "O 1.96 8.88 24.17", "O 3.59 17.13 24.38", "Sn 3.62 2.04 24.49", "Sn 1.98 15.82 24.52", "O 3.57 14.54 24.85", "Sn 3.51 12.51 25.30", "O 1.95 5.61 25.78", "O 2.04 2.30 25.79", "O 3.52 10.52 25.86", "Sn 1.92 9.29 26.24", "O 2.05 16.42 26.47", "O 3.52 7.98 26.54", "O 1.89 12.71 26.55", "Sn 3.53 5.95 27.02", "Sn 3.69 16.48 27.73", "O 3.66 3.94 27.78", "O 3.42 14.47 27.85", "O 3.72 1.34 27.86", "Sn 2.10 2.60 27.92", "O 1.90 6.30 28.26", "O 1.90 9.92 28.28", "Sn 1.79 13.34 28.50", "O 3.39 12.17 28.96", "O 2.16 16.50 29.04", "Sn 3.53 10.25 29.59", "O 3.46 8.21 29.72", "O 2.32 2.14 30.08", "Sn 1.78 7.01 30.15", "O 1.15 14.26 30.31"]}, "notes_on_the_results": {"doubts": ["The grains are distorted even in their middles (an atom's neighbours lie up to 0.24 Å from their places), so the two boundaries interact. ", "Its other forms may differ from it only in their grains' thickness."]}, "run_times": ["search for the boundary's low forms, on the learned potential NEP89 (in LAMMPS) and the learned potential PET-MAD, 4 runs: 1,474 to 1,914 s each on 16 vCPUs (AMD EPYC).", "r²SCAN relaxation of the bulk, in our DFT code (6 atoms): 7 s on 16 vCPUs (AMD EPYC).", "r²SCAN relaxation of one form of the boundary, with single points of it and of the perfect crystal, in our DFT code, 3 runs (138 atoms): 140 to 210 s each on 16 vCPUs (Intel Xeon).", "r²SCAN single points of the bicrystal and the perfect crystal, in our DFT code, 3 runs (138 atoms): 111 to 281 s each on 16 vCPUs (AMD EPYC, Intel Xeon).", "search for the weakest cut, on the learned potential PET-MAD (138 atoms): 175 s on 16 vCPUs (AMD EPYC).", "r²SCAN relaxation and single point of the cleaved cell, in our DFT code, 2 runs (66 to 138 atoms): 235 to 561 s each on 16 vCPUs (AMD EPYC, Intel Xeon).", "HSE06 relaxation of the bulk, in our DFT code (6 atoms): 44 s on 16 vCPUs (AMD EPYC).", "HSE06 single points of the bicrystal and the perfect crystal, in our DFT code (138 atoms): 61 s on one H100.", "HSE06 single point of the cleaved cell, in our DFT code (138 atoms): 63 s on one H100.", "PBEsol relaxation of the bulk, in our DFT code (6 atoms): 8 s on 16 vCPUs (AMD EPYC).", "PBEsol single points of the bicrystal and the perfect crystal, in our DFT code (138 atoms): 270 s on 16 vCPUs (Intel Xeon).", "PBEsol single point of the cleaved cell, in our DFT code (138 atoms): 414 s on 16 vCPUs (Intel Xeon).", "search for the perfect crystal's weakest flat cut, on the learned potential PET-MAD (66 atoms): 135 s on 8 vCPUs (AMD EPYC)."]}